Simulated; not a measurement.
{"formula": "MgIn6Br8", "space_group": "R-3", "property": "Bader charges", "method": {"name": "r²SCAN+rVV10, with Bader's analysis of the density", "program": "our DFT code", "known_error": "In our tests on over 100 crystals, our DFT code's and VASP's mean charges of an element differed by 0.01 e in the median, and by about 0.3 e at most, in perchlorates, where our DFT code's match a calculation with all the electrons."}, "notes": ["Sites are numbered by element in the order of the structure's list, and are given only where an element's atoms differ by 0.05 e or more.", "A Bader charge is not an oxidation state: in a salt it's usually smaller, and in an alloy it also counts how the atoms share the space.", "Our own script averages the atoms' charges, and gives any maximum of the density on a bond between two like atoms of a non-metal or metalloid to those atoms.", "The remaining notes are on the crystal's structure and ground state.", "The gap of a halide in r²SCAN+rVV10 is typically 25 to 35% too narrow, by our tests."], "caution": "The crystal's structure or ground state is in some doubt; see the notes after the results.", "values": {"mean_charges_e": {"Mg": 1.71, "In": 0.71, "Br": -0.75}, "charges_of_unlike_sites_e": {"Br1": -0.69, "Br2": -0.77}, "mean_basin_volumes_Å3": {"Mg": 5.9, "In": 31.6, "Br": 36.2}}, "structure": {"cell": {"a": 9.694, "c": 18.17}, "sites": [["Mg", "3a", 0, 0, 0], ["In", "18f", 0.0104, 0.3957, 0.9193], ["Br", "6c", 0, 0, 0.2972], ["Br", "18f", 0.0183, 0.7827, 0.9172]], "relaxed_in": "r²SCAN+rVV10", "starting_structure": "a calculated one from the Alexandria database"}, "ground_state": {"method": "r²SCAN+rVV10", "program": "our DFT code", "energy_above_hull_meV_per_atom": 45, "magnetic_order": "none"}, "notes_on_the_results": {"notes": ["The remaining notes are on the crystal's structure and ground state.", "The crystal's relaxation moved far from the starting structure."]}, "run_times": {"this_property": ["Our DFT code, r²SCAN+rVV10 single point with Bader charges (15 atoms, 80 k-points): 18 s on 16 vCPUs (Intel Xeon)."]}}